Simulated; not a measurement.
{"formula": "C16H12CoN2O6", "space_group": "P2_1/c", "property": "core-level shift in X-ray photoemission", "of": {"line": "C 1s", "reference": "graphite, in space group 194"}, "method": {"name": "r²SCAN without spin–orbit coupling, with a core electron taken out of one atom in a supercell of 148 atoms, and the valence electrons relaxed (ΔSCF). Our own script subtracts the reference crystal's result", "program": "VASP 6.6.1, with our DFT code and pydefect 0.10.1 for a charged supercell's images", "known_error": "Our only tests on magnets were ten lines of Fe, Co, Ni, NiO, Co₃Sn₂S₂, CuBi₂O₄ and VN (to which r²SCAN gives moments), of which divalent Cu's lay 1.5 eV below the measured one, and the others from 0.7 below to 0.4 above, while in ionic oxides without moments most lines were about 1 eV too high."}, "notes": ["The hole leaves the supercell charged. The screening part includes a correction of +0.58 eV for its periodic images, with the electrons' permittivity of 2.4 to 4.0 that our DFT code gives in PBEsol+U.", "Counted from the valence band's top, as the known error's measurements of such crystals are too, a shift tells as much of that top as of the atom's charge. Counted from the Fermi level, as most spectra are, the line would lie higher by up to that top's real distance from the conduction band. The top is r²SCAN's, whose error differs between kinds of state, so a small shift between two crystals with unlike tops may be the functional's.", "The sites of C are numbered as the structure lists them, and a value without a site is the mean over its atoms.", "A positive shift is a higher binding energy than the reference's. The initial-state part is from the level's depth in the ground state, and the screening part is positive where the hole is screened less well than in the reference. Satellites, vibrations and surfaces are left out.", "The level's depth is from the crystal's own cell, and the screening part from two runs of the supercell with the same settings, with the hole and without. There the hole's atom is a species of its own, and the others may have softer PAW files.", "The reference was calculated at its measured structure.", "The remaining notes are on the crystal's structure and ground state.", "Without a U, the gap in r²SCAN+rVV10 of a compound with moments on an open d shell can be several times too narrow.", "r²SCAN+rVV10 can choose the wrong magnetic order, or give one to a crystal that really has none."], "caution": "The crystal's structure or ground state is in some doubt; see the notes after the results.", "values": {"binding_energy_from_the_valence_band_top_eV": 284.68, "binding_energy_shift_eV": 0.28, "initial_state_part_eV": -0.7, "screening_part_eV": 0.98, "binding_energy_from_the_valence_band_top_by_site_eV": {"C1": 287.41, "C2": 284.16, "C3": 283.91, "C4": 283.92, "C5": 283.95, "C6": 283.94, "C7": 284.83, "C8": 285.34}, "binding_energy_shift_by_site_eV": {"C1": 3.01, "C2": -0.24, "C3": -0.49, "C4": -0.48, "C5": -0.45, "C6": -0.46, "C7": 0.43, "C8": 0.94}, "initial_state_part_by_site_eV": {"C1": 1.92, "C2": -1.06, "C3": -1.34, "C4": -1.33, "C5": -1.27, "C6": -1.29, "C7": -0.49, "C8": -0.72}, "screening_part_by_site_eV": {"C1": 1.09, "C2": 0.82, "C3": 0.85, "C4": 0.85, "C5": 0.82, "C6": 0.83, "C7": 0.92, "C8": 1.66}, "counted_from": "the valence band's top", "reference_counted_from": "the Fermi level"}, "structure": {"cell": {"a": 15.193, "b": 6.618, "c": 7.222, "beta": 95.13}, "sites": [["N", "4e", 0.4655, 0.2153, 0.7874], ["H", "4e", 0.0293, 0.1425, 0.3968], ["H", "4e", 0.0706, 0.1297, 0.6039], ["H", "4e", 0.2063, 0.0893, 0.9001], ["H", "4e", 0.2235, 0.0544, 0.3687], ["H", "4e", 0.36, 0.1031, 0.0562], ["H", "4e", 0.376, 0.043, 0.5314], ["Co", "2a", 0, 0, 0], ["C", "4e", 0.1175, 0.7437, 0.2723], ["C", "4e", 0.207, 0.7334, 0.3732], ["C", "4e", 0.2446, 0.5474, 0.4266], ["C", "4e", 0.2541, 0.588, 0.9111], ["C", "4e", 0.3293, 0.539, 0.5137], ["C", "4e", 0.3385, 0.5937, 0.0003], ["C", "4e", 0.3763, 0.7191, 0.5498], ["C", "4e", 0.4636, 0.7144, 0.6394], ["O", "4e", 0.0617, 0.2198, 0.4967], ["O", "4e", 0.0677, 0.5867, 0.2667], ["O", "4e", 0.0949, 0.5922, 0.6955]], "relaxed_in": "r²SCAN+rVV10", "starting_structure": "a measured one from the Crystallography Open Database"}, "ground_state": {"method": "r²SCAN+rVV10", "program": "our DFT code", "energy_above_hull_meV_per_atom": 214, "magnetic_order": "ferromagnetic", "kind_of_order_is_decided_in_this_method": false}, "notes_on_the_results": {"notes": ["The spins were started in the crystal's ferromagnetic order. The reference, graphite, is calculated with no moments allowed, so any shift includes what the moments themselves do.", "The remaining notes are on the crystal's structure and ground state.", "The magnetic order is undecided, since the lowest states are too close to rank with confidence."]}, "run_times": {"this_property": ["Our DFT code, PBEsol+U DFPT permittivity and Born charges with their ground state (74 atoms, 24 k-points, further k-points of its own for the field's response, spin-polarised): 9.4 min on 16 vCPUs (Intel Xeon).", "pydefect, image-charge correction: 2 s on 4 vCPUs (AMD EPYC).", "Its runs, timed or not, include those on its reference."]}}